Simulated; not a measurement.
{"formula": "C8H19NO8", "space_group": "P-1", "property": "orbital make-up of the electronic states", "method": {"name": "r²SCAN+rVV10, with Löwdin's projections of the states", "program": "our DFT code", "known_error": "In our tests on 61 crystals, our DFT code and VASP agreed within 0.05 eV on a centre and 1 point on a share nine times in ten, but another choice of orbitals often changes a share by 10 to 60% of itself, and typically moves a centre by 0.1 eV, or by 0.3 for an early metal's d and 0.7 for a metal's p."}, "notes": ["Our DFT code projects the states on free atoms' orbitals, made orthogonal by Löwdin's method, and our own script averages over energy, so counts and shares are approximate.", "A shell's centre is the mean energy of the middle 80% of its filled states, over all its element's atoms, and its marks are the means around their 10% and 90% points. Its count includes its share of the bonds, so a formally empty shell has one too.", "What a shell has below the lowest energy that is counted, as in the 2s bands of N, O and F, is left out, so its count can be short.", "Energies are from the valence-band top, and states are counted down to −12 eV. A shell may have gaps between its marks, so its centre is a mean and needn't be a level. Weight in a distant band can pull a mark far out, and the centre too.", "The shares of the highest filled and the lowest empty state are means over any states that are degenerate with them. Those within 0.3 eV can differ, since a flatter band nearby can outweigh that state.", "The rest of the states lies in shells that aren't named, such as most elements' outer s, or in no orbital, as between the atoms.", "The remaining notes are on the crystal's structure and ground state.", "In a crystal of molecules, the gap in r²SCAN+rVV10 was typically 35 to 45% narrower than by G₀W₀ in our tests."], "structure": {"cell": {"a": 7.238, "b": 7.183, "c": 11.316, "alpha": 106.04, "beta": 100.61, "gamma": 93.93}, "sites": [["C", "2i", 0.0321, 0.0999, 0.3868], ["C", "2i", 0.0602, 0.5222, 0.8437], ["C", "2i", 0.2412, 0.0838, 0.3868], ["C", "2i", 0.2461, 0.6283, 0.9306], ["C", "2i", 0.2582, 0.977, 0.2527], ["C", "2i", 0.3134, 0.512, 0.7268], ["C", "2i", 0.3955, 0.5318, 0.8636], ["C", "2i", 0.4641, 0.9833, 0.2425], ["H", "2i", 0.0237, 0.386, 0.8637], ["H", "2i", 0.0582, 0.3923, 0.1553], ["H", "2i", 0.033, 0.5442, 0.6586], ["H", "2i", 0.06, 0.3202, 0.671], ["H", "2i", 0.0795, 0.0705, 0.9092], ["H", "2i", 0.2019, 0.6788, 0.4929], ["H", "2i", 0.2058, 0.8222, 0.2346], ["H", "2i", 0.2134, 0.0771, 0.1007], ["H", "2i", 0.2566, 0.6106, 0.0241], ["H", "2i", 0.2592, 0.7838, 0.9391], ["H", "2i", 0.2968, 0.0839, 0.9177], ["H", "2i", 0.2882, 0.3748, 0.4208], ["H", "2i", 0.2903, -0.0067, 0.4465], ["H", "2i", 0.2847, 0.051, 0.6678], ["H", "2i", 0.337, 0.65, 0.7063], ["H", "2i", 0.361, 0.3972, 0.6584], ["H", "2i", 0.4086, 0.6785, 0.4738], ["H", "2i", 0.407, 0.3878, 0.8772], ["H", "2i", 0.4652, 0.3817, 0.1043], ["O", "2i", 0.0182, 0.7344, 0.5774], ["O", "2i", 0.0778, 0.06, 0.6519], ["O", "2i", 0.1498, 0.0583, 0.1677], ["O", "2i", 0.2008, 0.1415, 0.9614], ["O", "2i", 0.2773, 0.6281, 0.4303], ["O", "2i", 0.3562, 0.2651, 0.4331], ["O", "2i", 0.4283, 0.0606, 0.6655], ["O", "2i", 0.4833, 0.9777, 0.8456], ["N", "2i", 0.1026, 0.4673, 0.7134]], "relaxed_in": "r²SCAN+rVV10", "starting_structure": "a measured one from the Crystallography Open Database"}, "values": {"filled_shells": {"C 2p": {"electrons_per_atom": 2.6, "centre_eV": -4.63, "lower_mark_eV": -8.6, "upper_mark_eV": -1.9}, "H 1s": {"electrons_per_atom": 0.6, "centre_eV": -5.29, "lower_mark_eV": -9.2, "upper_mark_eV": -2.0}, "O 2p": {"electrons_per_atom": 4.8, "centre_eV": -3.14, "lower_mark_eV": -7.5, "upper_mark_eV": -0.4}, "N 2p": {"electrons_per_atom": 3.6, "centre_eV": -6.38, "lower_mark_eV": -9.3, "upper_mark_eV": -3.2}}, "shares_within_0.3_eV_of_the_valence_band_top_percent": {"O 2p": 78, "C 2p": 14, "H 1s": 4, "the rest": 3}, "shares_within_0.3_eV_of_the_conduction_band_bottom_percent": {"C 2p": 53, "O 2p": 33, "H 1s": 7, "the rest": 7}, "shares_of_the_highest_filled_state_percent": {"O 2p": 74, "C 2p": 19, "H 1s": 3, "the rest": 4}, "shares_of_the_lowest_empty_state_percent": {"C 2p": 53, "O 2p": 33, "H 1s": 7, "the rest": 8}}, "ground_state": {"method": "r²SCAN+rVV10", "program": "our DFT code", "energy_above_hull_meV_per_atom": 118, "magnetic_order": "none"}, "run_times": {"this_property": ["Our DFT code, r²SCAN+rVV10 single point with density of states (72 atoms, 48 k-points, 384-point k-mesh for the density of states): 4.4 min on 16 vCPUs (Intel Xeon)."]}}